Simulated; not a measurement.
{"series": "A free film of rutile (P4₂/mnm) TiO2 with (101) faces, 6 layers of cations thick, in a 2×1 cell, at its crystal's own lattice, with n × (O replaced by 2 F) on each face of the cell", "what_changes": "the number n", "about": "These values are gathered from the members' own records, and the series may have further members that aren't given here. A pair of members is compared in the methods that have both. The methods disagree on it if two put it in opposite orders, each by more than any stated margin, and it's otherwise too close to tell if one is within that margin. Signs are counted likewise. A percentage is null where the mean size is within the margin. Agreement between methods doesn't show that they're right.", "quantities": [{"quantity": "the mean surface energy of its two faces, against free HF and H2O at 0 K, in J/m²", "methods_and_checks": ["Single points, in VASP unless another code is named, on r²SCAN+rVV10 structures that the learned potential PET-MAD searched, at 0 K with static nuclei. One-shot HSE06 is HSE06's energy and levels on r²SCAN+rVV10's orbitals, without self-consistency. It hasn't been checked against measurements. A search with twice the effort, from another seed, found a lower form, by over 0.02 J/m², in 3 of 34 films with an ending or moved ions that keep their phase. The largest gain was 0.09 J/m², or 8% of their mean surface energy. The records give the forms so found, but a film with no such start may have missed as much."], "members": [{"member": "n = 1", "r²SCAN+rVV10": 0.762, "r²SCAN": 0.557, "PBEsol": 0.517, "LDA": 0.678, "one-shot HSE06": 0.481}, {"member": "n = 2", "r²SCAN+rVV10": 0.096, "r²SCAN": -0.085, "PBEsol": -0.054, "LDA": 0.025, "one-shot HSE06": -0.1}], "agreement": {"margin": 0.02, "all methods": {"on_each_member's_sign": {"agree": 1, "disagree": 1}, "on_each_pair's_order": {"agree": 1, "disagree": 0}}, "r²SCAN against r²SCAN+rVV10": {"on_each_member's_sign": {"agree": 1, "disagree": 1}, "on_each_pair's_order": {"agree": 1, "disagree": 0}, "mean_difference": -0.193, "mean_absolute_difference_as_percent_of_the_mean_size": 45.0, "mean_absolute_difference_in_changes_between_members_as_percent_of_their_mean_size": 3.6}, "PBEsol against r²SCAN+rVV10": {"on_each_member's_sign": {"agree": 1, "disagree": 1}, "on_each_pair's_order": {"agree": 1, "disagree": 0}, "mean_difference": -0.198, "mean_absolute_difference_as_percent_of_the_mean_size": 46.0, "mean_absolute_difference_in_changes_between_members_as_percent_of_their_mean_size": 14.3}, "LDA against r²SCAN+rVV10": {"on_each_member's_sign": {"agree": 2, "disagree": 0}, "on_each_pair's_order": {"agree": 1, "disagree": 0}, "mean_difference": -0.0775, "mean_absolute_difference_as_percent_of_the_mean_size": 18.1, "mean_absolute_difference_in_changes_between_members_as_percent_of_their_mean_size": 2.0}, "one-shot HSE06 against r²SCAN+rVV10": {"on_each_member's_sign": {"agree": 1, "disagree": 1}, "on_each_pair's_order": {"agree": 1, "disagree": 0}, "mean_difference": -0.239, "mean_absolute_difference_as_percent_of_the_mean_size": 55.6, "mean_absolute_difference_in_changes_between_members_as_percent_of_their_mean_size": 12.8}}}, {"quantity": "the film's energy over the compound's usual crystal, against free HF and H2O at 0 K, in meV per cation", "methods_and_checks": ["Single points, in VASP unless another code is named, on r²SCAN+rVV10 structures that the learned potential PET-MAD searched, at 0 K with static nuclei. One-shot HSE06 is HSE06's energy and levels on r²SCAN+rVV10's orbitals, without self-consistency. It hasn't been checked against measurements. A search with twice the effort, from another seed, found a lower form, by over 0.02 J/m², in 3 of 34 films with an ending or moved ions that keep their phase. The largest gain was 0.09 J/m², or 8% of their mean surface energy. The records give the forms so found, but a film with no such start may have missed as much."], "members": [{"member": "n = 1", "r²SCAN+rVV10": 198.0, "r²SCAN": 144.9, "PBEsol": 134.4, "LDA": 176.2, "one-shot HSE06": 125.1}, {"member": "n = 2", "r²SCAN+rVV10": 24.9, "r²SCAN": -22.2, "PBEsol": -13.9, "LDA": 6.4, "one-shot HSE06": -26.0}], "agreement": {"margin": 3.0, "all methods": {"on_each_member's_sign": {"agree": 1, "disagree": 1}, "on_each_pair's_order": {"agree": 1, "disagree": 0}}, "r²SCAN against r²SCAN+rVV10": {"on_each_member's_sign": {"agree": 1, "disagree": 1}, "on_each_pair's_order": {"agree": 1, "disagree": 0}, "mean_difference": -50.1, "mean_absolute_difference_as_percent_of_the_mean_size": 45.0, "mean_absolute_difference_in_changes_between_members_as_percent_of_their_mean_size": 3.5}, "PBEsol against r²SCAN+rVV10": {"on_each_member's_sign": {"agree": 1, "disagree": 1}, "on_each_pair's_order": {"agree": 1, "disagree": 0}, "mean_difference": -51.2, "mean_absolute_difference_as_percent_of_the_mean_size": 45.9, "mean_absolute_difference_in_changes_between_members_as_percent_of_their_mean_size": 14.3}, "LDA against r²SCAN+rVV10": {"on_each_member's_sign": {"agree": 2, "disagree": 0}, "on_each_pair's_order": {"agree": 1, "disagree": 0}, "mean_difference": -20.2, "mean_absolute_difference_as_percent_of_the_mean_size": 18.1, "mean_absolute_difference_in_changes_between_members_as_percent_of_their_mean_size": 1.9}, "one-shot HSE06 against r²SCAN+rVV10": {"on_each_member's_sign": {"agree": 1, "disagree": 1}, "on_each_pair's_order": {"agree": 1, "disagree": 0}, "mean_difference": -61.9, "mean_absolute_difference_as_percent_of_the_mean_size": 55.5, "mean_absolute_difference_in_changes_between_members_as_percent_of_their_mean_size": 12.7}}}, {"quantity": "the film's gap, in eV", "methods_and_checks": ["Single points, in VASP unless another code is named, on r²SCAN+rVV10 structures that the learned potential PET-MAD searched, at 0 K with static nuclei. One-shot HSE06 is HSE06's energy and levels on r²SCAN+rVV10's orbitals, without self-consistency. The crystals' ionisation energies in HSE06, one-shot or self-consistent, against 9 from photoemission on oxides and GaN: 7% off on average (our mark is 10%), and 3 are too large in size; the changes between them are 71% off (mark 50%), and 24 of 27 go the right way. This missed our marks. A search with twice the effort, from another seed, found a lower form, by over 0.02 J/m², in 3 of 34 films with an ending or moved ions that keep their phase. The largest gain was 0.09 J/m², or 8% of their mean surface energy. The records give the forms so found, but a film with no such start may have missed as much. One-shot gaps are wider than self-consistent ones by 10% in TiO2, 32% in CeO2, and within 5% of them in our other compounds that had both."], "members": [{"member": "n = 1", "r²SCAN+rVV10": 2.41, "one-shot HSE06": 4.01}, {"member": "n = 2", "r²SCAN+rVV10": 2.43, "one-shot HSE06": 4.03}], "agreement": {"margin": 0.05, "one-shot HSE06 against r²SCAN+rVV10": {"on_each_member's_sign": {"agree": 2, "disagree": 0}, "on_each_pair's_order": {"agree": 0, "disagree": 0, "too_close_to_tell": 1}, "mean_difference": 1.6, "mean_absolute_difference_as_percent_of_the_mean_size": 66.1, "mean_absolute_difference_in_changes_between_members_as_percent_of_their_mean_size": null}}}, {"quantity": "the crystal's ionisation energy through the film's faces, as their mean, in eV", "methods_and_checks": ["Single points, in VASP unless another code is named, on r²SCAN+rVV10 structures that the learned potential PET-MAD searched, at 0 K with static nuclei. One-shot HSE06 is HSE06's energy and levels on r²SCAN+rVV10's orbitals, without self-consistency. The crystals' ionisation energies in HSE06, one-shot or self-consistent, against 9 from photoemission on oxides and GaN: 7% off on average (our mark is 10%), and 3 are too large in size; the changes between them are 71% off (mark 50%), and 24 of 27 go the right way. This missed our marks. A search with twice the effort, from another seed, found a lower form, by over 0.02 J/m², in 3 of 34 films with an ending or moved ions that keep their phase. The largest gain was 0.09 J/m², or 8% of their mean surface energy. The records give the forms so found, but a film with no such start may have missed as much. One-shot gaps are wider than self-consistent ones by 10% in TiO2, 32% in CeO2, and within 5% of them in our other compounds that had both."], "members": [{"member": "n = 1", "r²SCAN+rVV10": 7.65, "one-shot HSE06": 8.34}, {"member": "n = 2", "r²SCAN+rVV10": 8.18, "one-shot HSE06": 8.87}], "agreement": {"margin": 0.05, "one-shot HSE06 against r²SCAN+rVV10": {"on_each_member's_sign": {"agree": 2, "disagree": 0}, "on_each_pair's_order": {"agree": 1, "disagree": 0}, "mean_difference": 0.69, "mean_absolute_difference_as_percent_of_the_mean_size": 8.7, "mean_absolute_difference_in_changes_between_members_as_percent_of_their_mean_size": 0.0}}}, {"quantity": "the energy of the change from the bare film, against free HF and H2O at 0 K, in eV for each (O replaced by 2 F)", "methods_and_checks": ["Single points, in VASP unless another code is named, on r²SCAN+rVV10 structures that the learned potential PET-MAD searched, at 0 K with static nuclei. One-shot HSE06 is HSE06's energy and levels on r²SCAN+rVV10's orbitals, without self-consistency. It hasn't been checked against measurements. A search with twice the effort, from another seed, found a lower form, by over 0.02 J/m², in 3 of 34 films with an ending or moved ions that keep their phase. The largest gain was 0.09 J/m², or 8% of their mean surface energy. The records give the forms so found, but a film with no such start may have missed as much."], "members": [{"member": "n = 1", "r²SCAN+rVV10": -2.187, "r²SCAN": -2.126, "PBEsol": -1.907, "LDA": -2.14, "one-shot HSE06": -1.942}, {"member": "n = 2", "r²SCAN+rVV10": -2.132, "r²SCAN": -2.065, "PBEsol": -1.844, "LDA": -2.089, "one-shot HSE06": -1.878}], "agreement": {"margin": 0.03, "all methods": {"on_each_member's_sign": {"agree": 2, "disagree": 0}, "on_each_pair's_order": {"agree": 1, "disagree": 0}}, "r²SCAN against r²SCAN+rVV10": {"on_each_member's_sign": {"agree": 2, "disagree": 0}, "on_each_pair's_order": {"agree": 1, "disagree": 0}, "mean_difference": 0.064, "mean_absolute_difference_as_percent_of_the_mean_size": 3.0, "mean_absolute_difference_in_changes_between_members_as_percent_of_their_mean_size": 10.9}, "PBEsol against r²SCAN+rVV10": {"on_each_member's_sign": {"agree": 2, "disagree": 0}, "on_each_pair's_order": {"agree": 1, "disagree": 0}, "mean_difference": 0.284, "mean_absolute_difference_as_percent_of_the_mean_size": 13.2, "mean_absolute_difference_in_changes_between_members_as_percent_of_their_mean_size": 14.5}, "LDA against r²SCAN+rVV10": {"on_each_member's_sign": {"agree": 2, "disagree": 0}, "on_each_pair's_order": {"agree": 1, "disagree": 0}, "mean_difference": 0.045, "mean_absolute_difference_as_percent_of_the_mean_size": 2.1, "mean_absolute_difference_in_changes_between_members_as_percent_of_their_mean_size": 7.3}, "one-shot HSE06 against r²SCAN+rVV10": {"on_each_member's_sign": {"agree": 2, "disagree": 0}, "on_each_pair's_order": {"agree": 1, "disagree": 0}, "mean_difference": 0.25, "mean_absolute_difference_as_percent_of_the_mean_size": 11.6, "mean_absolute_difference_in_changes_between_members_as_percent_of_their_mean_size": 16.4}}}, {"quantity": "the mean surface stress, in N/m", "methods_and_checks": ["Single points, in VASP unless another code is named, on r²SCAN+rVV10 structures that the learned potential PET-MAD searched, at 0 K with static nuclei. One-shot HSE06 is HSE06's energy and levels on r²SCAN+rVV10's orbitals, without self-consistency. It hasn't been checked against measurements. A search with twice the effort, from another seed, found a lower form, by over 0.02 J/m², in 3 of 34 films with an ending or moved ions that keep their phase. The largest gain was 0.09 J/m², or 8% of their mean surface energy. The records give the forms so found, but a film with no such start may have missed as much."], "members": [{"member": "n = 1", "r²SCAN+rVV10": 0.08}, {"member": "n = 2", "r²SCAN+rVV10": -0.02}]}]}